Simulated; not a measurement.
{"formula": "TiVMn2", "space_group": "Fm-3m", "property": "relaxed structure and formation energy", "method": {"name": "r²SCAN", "program": "dft", "known_error": "On magnetic metals in our tests, it missed measured formation enthalpies by 0.08 eV per atom and volumes by 2% on average. Its competing phases and elements may have used any of our builds. Put on one zero, their energies agreed within 0.13 meV per atom in nine of ten, but about one magnetic run in fifty ended in another state."}, "notes": ["A learned potential took the relaxation's first steps, and DFT finished it. No distortion of lower symmetry was looked for, except any that an order of spins or orbitals brings, so the crystal may be unstable against one.", "The hull is built from a list of measured and predicted phases of these elements, in the same method. Most of those were relaxed by a learned potential and then loosely by DFT, which in a few left the potential's cell as it was.", "In our tests the cohesive energies of 22 transition metals missed by 0.4 eV per atom on average, and a compound carries its elements' errors in proportion.", "The states at the Fermi level are averaged over about 0.1 eV.", "The formation energy is relative to ω-Ti (lower in r²SCAN than its usual form), bcc V and antiferromagnetic δ-Mn (lower in r²SCAN than its usual form).", "The relaxed crystal is itself among the listed phases, one from the Materials Project.", "r²SCAN can give a metal moments that are too large, or that the real one lacks, and can choose the wrong order."], "caution": "Some of these results are doubtful; see the notes after them.", "values": {"formation_energy_eV_per_atom": -0.16, "energy_above_hull_meV_per_atom": 22, "cohesive_energy_eV_per_atom": 4.11, "band_gap_eV": 0.0, "states_at_fermi_level_per_eV_per_atom": 0.66, "unenhanced_sommerfeld_coefficient_mJ_per_K2_per_mol_of_atoms": 1.55, "density_g_per_cm3": 6.64, "volume_Å3_per_atom": 13.05, "magnetic_order": "ferrimagnetic", "kind_of_order_is_decided_in_this_method": true, "net_moment_μB_per_formula_unit": 0.86, "dimensions_of_bonding": 3, "is_polar": false, "nearest_neighbours_Å": {"Ti–Mn": 2.57, "V–Mn": 2.57}, "neighbours": {"Ti": "8 Mn at 2.57 Å and 6 V at 2.97 Å", "V": "8 Mn at 2.57 Å and 6 Ti at 2.97 Å", "Mn": "4 Ti at 2.57 Å, 4 V at 2.57 Å and 6 Mn at 2.97 Å"}, "lowest_mixture_of_other_formulas": [{"formula": "Ti2VMn3", "space_group": "P4/mmm", "share_of_atoms": 0.5, "formation_energy_eV_per_atom": -0.166, "structure_is_from": "Alexandria"}, {"formula": "TiV2Mn3", "space_group": "P4/mmm", "share_of_atoms": 0.5, "formation_energy_eV_per_atom": -0.199, "structure_is_from": "OQMD"}], "energy_above_that_mixture_meV_per_atom": 22}, "structure": {"cell": {"a": 5.932}, "sites": [["Ti", "4a", 0, 0, 0], ["V", "4b", 0.5, 0.5, 0.5], ["Mn", "8c", 0.25, 0.25, 0.25]], "relaxed_in": "r²SCAN", "before_relaxation": {"source": "a calculated one from the Open Quantum Materials Database", "space_group": "Fm-3m", "cell": {"a": 5.816}, "sites": [["Ti", "4a", 0, 0, 0], ["V", "4b", 0.5, 0.5, 0.5], ["Mn", "8c", 0.25, 0.25, 0.25]]}}, "notes_on_the_results": {"notes": ["Another structure of this formula, one from OQMD in space group P4/mmm, lies 17 meV per atom below the crystal. That structure has a formation energy of −0.177 eV per atom and 13.3 Å³ per atom, and is listed with 4 atoms in its primitive cell. On its own mesh of k-points, that structure's gap is zero in r²SCAN."]}, "run_times": {"relaxation_and_ground_state": ["The learned potential PET-OMat, first guess at the structure, which DFT may not use (4 atoms): 10 s on 4 vCPUs (AMD EPYC).", "r²SCAN single point, 2 runs (4 atoms, spin-polarised): 8 s (6×6×6 k-mesh) and 9 s (8×8×8 k-mesh, light settings) on 4 vCPUs (AMD EPYC).", "r²SCAN relaxation, 2 runs (4 atoms, 9×9×9 k-mesh, spin-polarised): 13 s (8 steps) and 14 s (9 steps) on 4 vCPUs (AMD EPYC).", "r²SCAN relaxation, 2 runs (4 atoms, 16×16×16 k-mesh, spin-polarised): 7 s (6 steps) and 10 s (5 steps) on 16 vCPUs (AMD EPYC).", "r²SCAN single point, 17 runs (light settings): from 4 s (4 atoms, 9×9×9 k-mesh) to 20 s (8 atoms, 432 k-points, spin-polarised) on 4 vCPUs (AMD EPYC), summing to 2.7 min.", "r²SCAN single point with band energies (4 atoms, 16×16×16 k-mesh, bands at 145 k-points, spin-polarised): 14 s on 4 vCPUs (AMD EPYC).", "Together these used 20 vCPU-minutes."]}}